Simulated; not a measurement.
{"formula": "NaGaH4", "space_group": "Cmcm", "property": "phonon spectrum", "method": {"name": "harmonic phonons by finite displacements in r²SCAN", "program": "The DFT code for the forces and phonopy 4.13 for the interpolation, with our own scripts for the force constants and sums", "known_error": "In our tests of r²SCAN on insulators without moments, the highest optical frequency at Γ, without any longitudinal shift, was typically 1.3% from the measured one (91 crystals) and the entropy at 298 K 1.2% (62), with nine in ten within about 6 and 4%, but one soft polar mode was 30% too low."}, "notes": ["The force constants are from frozen waves at 14 distinct wavevectors, on a superlattice that is at least 14 Å across.", "The LO–TO splitting is from Born charges and ε∞ found by perturbation theory with r²SCAN.", "The optical frequencies at Γ are without the shift of the longitudinal modes.", "The sums over the modes are given whether or not the crystal survives to each temperature, and leave out anharmonicity and thermal expansion.", "An instability between the calculated wavevectors could be missed, as could a weak one to a uniform strain.", "The Debye temperature is that of a Debye spectrum with the same mean frequency, and can lie far from the usual one, which rests on the sound waves.", "The dispersion's lines are in the reciprocal axes of the conventional cell, and run from Γ up to the wave that doubles the primitive cell. A point with * is interpolated, which is least sure for the lowest branches, and can make a real mode imaginary. At ζ = 0 the longitudinal modes have their shift for that direction.", "Wavevectors q are in the reciprocal axes of the conventional cell.", "The remaining notes are on the crystal's structure and ground state.", "The gap in r²SCAN is typically 20 to 30% too narrow, by our tests."], "structure": {"cell": {"a": 6.988, "b": 6.335, "c": 7.046}, "sites": [["Na", "4c", 0, 0.1545, 0.25], ["Ga", "4c", 0, 0.6572, 0.25], ["H", "8f", 0, 0.1924, 0.5709], ["H", "8g", 0.183, 0.51, 0.25]], "relaxed_in": "r²SCAN", "starting_structure": "a measured one from the Crystallography Open Database"}, "values": {"has_imaginary_modes": false, "highest_frequency_cm-1": 1924, "optical_frequencies_at_gamma_cm-1": [36, 65, 76, 108, 111, 134, 138, 149, 149, 275, 290, 337, 359, 390, 417, 685, 689, 709, 753, 757, 758, 768, 796, 881, 891, 1806, 1809, 1823, 1837, 1841, 1884, 1900, 1909], "highest_longitudinal_frequency_at_gamma_cm-1": 1922, "frequencies_at_zone_boundary_cm-1": {"q = (0, 0, 1/2)": [26, 26, 47, 47, 82, 82, 110, 110, 140, 140, 155, 155, 281, 281, 365, 365, 384, 384, 699, 699, 758, 758, 766, 766, 784, 784, 887, 887, 1808, 1808, 1838, 1838, 1889, 1889, 1904, 1904], "q = (1, 0, 0)": [44, 51, 60, 64, 72, 82, 122, 125, 132, 133, 134, 148, 150, 158, 310, 310, 330, 368, 715, 729, 747, 766, 768, 781, 794, 841, 890, 910, 1827, 1843, 1852, 1868, 1872, 1881, 1897, 1916], "q = (1/2, 1/2, 0)": [52, 62, 73, 77, 94, 95, 103, 105, 106, 146, 157, 166, 212, 212, 329, 340, 361, 407, 706, 709, 714, 743, 768, 771, 824, 833, 884, 900, 1818, 1820, 1835, 1855, 1869, 1883, 1901, 1919], "q = (1, 0, 1/2)": [58, 58, 71, 71, 83, 83, 123, 123, 134, 134, 144, 144, 152, 152, 320, 320, 332, 332, 730, 730, 742, 742, 780, 780, 823, 823, 900, 900, 1848, 1848, 1850, 1850, 1878, 1878, 1906, 1906], "q = (1/2, 1/2, 1/2)": [66, 66, 78, 78, 101, 101, 105, 105, 127, 127, 168, 168, 212, 212, 342, 342, 371, 371, 708, 708, 721, 721, 768, 768, 830, 830, 892, 892, 1819, 1819, 1838, 1838, 1881, 1881, 1911, 1911]}, "dispersion_cm-1": {"(ζ, 0, 0)": {"ζ = 0": [0, 0, 0, 36, 65, 76, 108, 134, 138, 149, 149, 154, 275, 290, 337, 359, 393, 417, 685, 709, 753, 757, 758, 768, 789, 796, 881, 891, 1806, 1823, 1837, 1841, 1865, 1884, 1900, 1909], "ζ = 1/2": [27, 43, 73, 73, 83, 84, 108, 126, 133, 134, 146, 150, 224, 228, 327, 334, 367, 393, 701, 721, 751, 763, 776, 776, 777, 820, 886, 901, 1825, 1828, 1844, 1855, 1873, 1878, 1897, 1912], "ζ = 1": [44, 51, 60, 64, 72, 82, 122, 125, 132, 133, 134, 148, 150, 158, 310, 310, 330, 368, 715, 729, 747, 766, 768, 781, 794, 841, 890, 910, 1827, 1843, 1852, 1868, 1872, 1881, 1897, 1916]}, "(0, ζ, 0)": {"ζ = 0": [0, 0, 0, 36, 65, 76, 108, 111, 134, 138, 149, 190, 275, 290, 337, 359, 390, 417, 685, 689, 709, 757, 758, 768, 796, 862, 881, 897, 1806, 1809, 1823, 1837, 1869, 1884, 1909, 1922], "ζ = 1/2": [45, 49, 56, 65, 91, 99, 105, 116, 118, 139, 155, 157, 212, 235, 324, 326, 364, 403, 703, 710, 738, 754, 763, 771, 803, 850, 884, 904, 1825, 1831, 1835, 1849, 1870, 1877, 1900, 1923], "ζ = 1": [44, 51, 60, 64, 72, 82, 122, 125, 132, 133, 134, 148, 150, 158, 310, 310, 330, 368, 715, 729, 747, 766, 768, 781, 794, 841, 890, 910, 1827, 1843, 1852, 1868, 1872, 1881, 1897, 1916]}, "(0, 0, ζ)": {"ζ = 0": [0, 0, 0, 36, 65, 76, 108, 111, 138, 149, 149, 158, 275, 290, 337, 359, 390, 417, 689, 709, 753, 757, 758, 768, 780, 796, 881, 891, 1806, 1809, 1837, 1841, 1884, 1892, 1900, 1909], "ζ = 1/4*": [14, 26, 33, 48, 62, 84, 109, 111, 139, 145, 151, 158, 277, 286, 346, 364, 383, 407, 692, 706, 757, 757, 758, 773, 775, 793, 883, 890, 1807, 1809, 1837, 1840, 1885, 1891, 1901, 1908], "ζ = 1/2": [26, 26, 47, 47, 82, 82, 110, 110, 140, 140, 155, 155, 281, 281, 365, 365, 384, 384, 699, 699, 758, 758, 766, 766, 784, 784, 887, 887, 1808, 1808, 1838, 1838, 1889, 1889, 1904, 1904]}}, "density_of_states": {"bin_width_cm-1": 100, "percent_of_modes": [16, 18, 4, 10, 1, 0, 1, 17, 9, 1, 0, 0, 0, 0, 0, 0, 0, 0, 17, 5]}, "mean_frequency_cm-1": 718, "mean_frequency_by_element_cm-1": {"Na": 126, "Ga": 125, "H": 1014}, "debye_temperature_of_the_mean_frequency_K": 1377, "widest_gap_cm-1": 896, "branch_groups": [{"branches": 14, "range_cm-1": [0, 290], "kinetic_energy_percent": {"Na": 42, "Ga": 41, "H": 17}}, {"branches": 4, "range_cm-1": [309, 417], "kinetic_energy_percent": {"H": 97}}, {"branches": 8, "range_cm-1": [685, 862], "kinetic_energy_percent": {"H": 98}}, {"branches": 2, "range_cm-1": [881, 910], "kinetic_energy_percent": {"H": 100}}, {"branches": 8, "range_cm-1": [1806, 1924], "kinetic_energy_percent": {"H": 99}}], "zero_point_energy_meV_per_atom": 133.5, "vibrational_free_energy_meV_per_atom": {"50 K": 133, "100 K": 131, "200 K": 120, "298 K": 103, "600 K": 25, "1000 K": -123}, "vibrational_entropy_J_per_K_mol_atoms": {"50 K": 2.6, "100 K": 7.0, "200 K": 13.7, "298 K": 18.8, "600 K": 30.2, "1000 K": 40.6}, "isochoric_heat_capacity_J_per_K_mol_atoms": {"50 K": 4.6, "100 K": 8.0, "200 K": 11.5, "298 K": 14.0, "600 K": 18.7, "1000 K": 21.8}, "isochoric_specific_heat_at_298_K_J_per_g_K": 0.868, "mean_on_site_force_constant_N_per_m": {"Na": 25, "Ga": 282, "H": 85}, "rms_displacement_along_one_axis_at_298_K_Å": {"Na": 0.186, "Ga": 0.157, "H": 0.25}, "rms_displacement_along_one_axis_at_0_K_Å": {"Na": 0.082, "Ga": 0.057, "H": 0.172}, "rms_displacement_by_axis_at_298_K_Å": {"Na": {"a": 0.212, "b": 0.168, "c": 0.174}, "Ga": {"a": 0.165, "b": 0.141, "c": 0.163}, "H": {"a": 0.265, "b": 0.221, "c": 0.262}}}, "ground_state": {"method": "r²SCAN", "program": "dft", "energy_above_hull_meV_per_atom": 0, "magnetic_order": "none"}, "notes_on_the_results": {"notes": ["The zone's boundary is listed only where a wave doubles the cell. The softest mode there has 71% of its kinetic energy on Ga and 25% on Na, and moves the atoms mostly along a."]}, "run_times": {"this_property": ["r²SCAN single point, 51 runs: from 6 s (12 atoms, 64 k-points) to 19 s (24 atoms, 32 k-points) on 4 vCPUs (AMD EPYC), summing to 12 min.", "r²SCAN single point, 63 runs (48 atoms, 16 k-points): 8 to 15 s each on 16 vCPUs (AMD EPYC), summing to 12 min.", "r²SCAN DFPT permittivity and Born charges with their ground state (12 atoms, 72 k-points, further k-points of its own for the field's response): 6 s on 16 vCPUs (AMD EPYC).", "phonopy, phonon spectrum and thermal properties from given force constants (12 atoms): 5 s on 4 vCPUs (Intel Xeon).", "phonopy, phonon density of states from given force constants (12 atoms): 3 s on 4 vCPUs (Intel Xeon).", "phonopy, phonon dispersion from given force constants (12 atoms): 2 s on 4 vCPUs (Intel Xeon).", "Together these used 3.9 vCPU-hours."]}}